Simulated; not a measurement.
{"material": "P6₃mc BeO(11-20) on Fm-3m TaC(100)", "what": "A dielectric film's permittivity, and the inverse capacitance of its ideal interface, calculated in r²SCAN+rVV10", "check_against_measurements": "The interface capacitance from this method failed its check against measurements, so it is only an ideal, abrupt interface's and shouldn't be taken for a real device's. On six measured capacitors it did worse than guessing, being about 60 m²/F too low for two of amorphous Al₂O₃, for which sapphire stood in, and from 7 too low to 9 too high for the others. The permittivities were far better than guessing, but also missed the bars that were set beforehand: the static one through a few crystals with soft modes, and the electronic one narrowly.", "cell": {"method": "Both lattices are from r²SCAN+rVV10 in VASP, and the electrode is strained to fit the film. This is the pair's smallest fit, whose faces needn't be those that would grow. The learned potential PET-MAD, with D3's dispersion, relaxed 32 placings and chose the endings and how the two lie. r²SCAN+rVV10 in our DFT code then relaxed the stack to 0.01 eV/Å, within any symmetry that it nearly had, and with the electrode's last 3 Å held where that potential left it. The DFT runs have no spin. It wasn't searched for unstable modes, and nothing tests whether the two would react.", "film": {"bulk_lattice_lengths_A": [2.689, 2.689, 4.366], "atoms": 64, "thickness_between_outer_atoms_A": 20.1, "plane_at_the_interface_before_relaxing": "2 Be and 2 O"}, "electrode": {"bulk_lattice_lengths_A": [4.455, 4.455, 4.455], "atoms": 20, "thickness_between_outer_atoms_A": 9.1, "plane_at_the_interface_before_relaxing": "2 Ta and 2 C", "strain_in_the_plane": "+4.5% and −2.0%"}, "shortest_distance_across": "1.97 Å, from the electrode's C to the film's Be"}, "definitions": "The permittivity is along the film's normal. For a film of thickness t, 1/C per area is t/(ε ε₀) plus this one interface's inverse capacitance, and a capacitor's other interface adds its own. t counts from where the film would begin if all its atoms had the density of its middle, and each Å by which that plane is moved into the film adds 11.29/ε m²/F. A negative value only means that the film acts thinner than t. The added oxide thickness is the same quantity in Å of SiO₂. The electrode's imperfect screening is included. A small part of that, the Fermi level's rise within its bands, was worked out from its levels outside the program. Here t counts from 1.19 Å above the electrode's highest atom. Our DFT code's own output counts t from the input's dielectric_boundary, midway between the two sides, and lacks that small part, so it prints another value.", "with_relaxed_ions": {"method": "r²SCAN+rVV10, on 6×6 k-points with 0.15 eV of Gaussian smearing. A charged sheet over the film draws in 3×10¹² electrons per cm², and the values come from a straight line through the potential's change in the film. The ions relax in its field, at 0 K, with the film free along its normal and in shear but clamped in its plane. Constant forces cancel those that the first relaxation left.", "program": "Our DFT code (PAW, 500 eV)", "known_error": "The permittivity was a median of 4% from measurements at room temperature, on 39 crystals, but four of the five measured above 30 came out 18 to 110% too high. The inverse capacitance failed its check, and in trials on about 40 stacks a thicker film, a tighter relaxation or an electrode's finer k-mesh moved it by up to 0.8 m²/F, but for one that then fell into another structure.", "errors_from_the_lines_bend_and_any_leak_alone": {"permittivity": 0.006, "inverse_capacitance_m2_per_F": 0.02}, "static_permittivity": 6.69, "inverse_interface_capacitance_m2_per_F": 0.6, "added_oxide_thickness_A": 0.2}, "with_frozen_ions": {"method": "r²SCAN+rVV10, on 6×6 k-points with 0.15 eV of Gaussian smearing. A charged sheet over the film draws in 3×10¹² electrons per cm², and the values come from a straight line through the potential's change in the film. The ions are frozen.", "program": "Our DFT code (PAW, 500 eV)", "known_error": "The permittivity was 5% too high on average, against 36 measured crystals. This inverse capacitance wasn't compared with measurements. A k-mesh twice as fine moved it by up to 0.3 m²/F on ten electrodes. VASP repeated it within 0.5 on five of the six stacks that had a value in both codes.", "errors_from_the_lines_bend_and_any_leak_alone": {"permittivity": 0.002, "inverse_capacitance_m2_per_F": 0.03}, "electronic_permittivity": 2.95, "inverse_interface_capacitance_m2_per_F": 1.7, "added_oxide_thickness_A": 0.6}, "bulk_crystal": {"method": "The dielectric response of the film's bulk crystal in r²SCAN+rVV10, along the film's normal, at 0 K and in a fixed cell", "program": "our DFT code", "known_error": "Against measurements, the electronic value was 5% too high on average (41 crystals). The static one was a median of 5% off (43), but up to 60% too high where a mode is soft, and over three times too high in rutile.", "pressure_at_this_lattice_GPa": -0.4, "static_permittivity": 6.71, "electronic_permittivity": 2.95}, "structure": {"about": "As relaxed above. The first 64 atoms are the film's.", "cell_in_the_plane_A": [[4.366, 0.0], [0.0, 4.657]], "symbols": "Be Be O O Be Be O O Be Be O O Be Be O O Be Be O O Be Be O O Be Be O O Be Be O O Be Be O O Be Be O O Be Be O O Be Be O O Be Be O O Be Be O O Be Be O O Be Be O O Ta C Ta C Ta C Ta C Ta C Ta C Ta C Ta C Ta C Ta C", "positions_A": "4.27 0.61 36.88; 2.08 4.05 36.88; 2.77 0.75 37.05; 0.58 3.91 37.05; 0.02 3.09 35.79; 2.20 1.57 35.79; 2.73 3.11 35.76; 0.55 1.55 35.76; 4.38 0.77 34.38; 2.20 3.88 34.38; 2.73 0.78 34.39; 0.55 3.88 34.39; 4.38 3.11 33.05; 2.20 1.55 33.05; 2.73 3.10 33.05; 0.55 1.55 33.05; 4.38 0.78 31.70; 2.20 3.88 31.70; 2.73 0.78 31.71; 0.55 3.88 31.71; 4.38 3.10 30.36; 2.20 1.55 30.36; 2.73 3.10 30.36; 0.55 1.55 30.36; 4.38 0.78 29.02; 2.20 3.88 29.02; 2.73 0.78 29.02; 0.55 3.88 29.02; 4.38 3.10 27.68; 2.19 1.55 27.68; 2.73 3.10 27.68; 0.55 1.55 27.68; 4.38 0.78 26.33; 2.19 3.88 26.33; 2.73 0.78 26.33; 0.55 3.88 26.33; 4.38 3.10 24.99; 2.19 1.55 24.99; 2.73 3.10 24.99; 0.54 1.55 24.99; 4.38 0.78 23.65; 2.19 3.88 23.65; 2.73 0.78 23.65; 0.54 3.88 23.65; 4.38 3.10 22.30; 2.19 1.55 22.30; 2.73 3.10 22.30; 0.54 1.55 22.30; 4.37 0.78 20.96; 2.19 3.88 20.96; 2.73 0.78 20.96; 0.54 3.88 20.96; 4.37 3.10 19.61; 2.19 1.56 19.61; 2.72 3.11 19.62; 0.54 1.55 19.62; 4.37 0.76 18.28; 2.19 3.90 18.28; 2.73 0.77 18.26; 0.55 3.88 18.26; 4.37 3.07 16.95; 2.18 1.58 16.95; 2.75 3.10 17.01; 0.57 1.56 17.01; 0.38 1.16 6.22; 0.38 3.49 6.00; 0.37 3.49 8.34; 2.56 3.49 8.27; 0.37 1.16 10.52; 0.37 3.49 10.54; 0.37 3.50 12.78; 0.37 1.16 12.72; 0.39 1.15 14.89; 0.39 3.52 15.07; 2.56 3.49 6.22; 2.56 1.16 6.00; 2.56 1.16 8.34; 0.37 1.16 8.27; 2.56 3.49 10.52; 2.56 1.16 10.54; 2.56 1.15 12.78; 2.56 3.49 12.72; 2.57 3.51 14.89; 2.57 1.14 15.07"}, "run_times": ["structure search with the learned potential PET-MAD and D3 (84 atoms): 209 s on 16 vCPUs (AMD EPYC).", "r²SCAN+rVV10 relaxation of the stack in our DFT code (84 atoms): 125 s on 16 vCPUs (AMD EPYC).", "r²SCAN+rVV10 gating of the stack with frozen ions in our DFT code (84 atoms): 191 s on 16 vCPUs (AMD EPYC).", "r²SCAN+rVV10 gating of the stack with relaxed ions in our DFT code (84 atoms): 432 s on 16 vCPUs (AMD EPYC).", "r²SCAN+rVV10 dielectric response of the bulk crystal in our DFT code (4 atoms): 13 s on 16 vCPUs (AMD EPYC)."]}